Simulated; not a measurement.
{"formula": "Ag3BiO3", "space_group": "I4_1", "property": "effective masses", "method": {"name": "r²SCAN without spin–orbit coupling or phonons, as the bare bands' conductivity masses, averaged over each edge's carriers at 300 K", "program": "The DFT code and BoltzTraP2 26.3.1", "known_error": "We have no test on bands as narrow as its holes', whose masses depend strongly on the functional, and whose real carriers often hop as small polarons, while in our tests the electrons' masses of 12 semiconductors were 8% off HSE06's."}, "notes": ["A carrier's mass is the harmonic mean over directions.", "The distance to the next band is the least at one k-point, among the states within 0.1 eV of the edge.", "Spin–orbit coupling on its heavy atoms can change the masses markedly.", "Coordinates of k are in the reciprocal axes of the conventional cell.", "The remaining notes are on the crystal's structure and ground state.", "r²SCAN puts Cu's and Ag's filled d levels too high, so such a compound's gap is typically 0.8 to 1.5 eV too narrow, and can close."], "values": {"electron_mass_mₑ": 1.6, "electron_masses_by_direction_mₑ": {"in the ab plane": 2.3, "along c": 1.0}, "electron_density_of_states_mass_mₑ": 2.4, "effective_density_of_conduction_states_at_300_K_per_cm3": 9.6e+19, "conduction_bottom_at": "near k = (0, 0, 0.67)", "distance_to_the_next_conduction_band_eV": 0.1, "hole_mass_mₑ": 5.1, "hole_masses_by_direction_mₑ": {"in the ab plane": 18, "along c": 2.1}, "hole_density_of_states_mass_mₑ": 7.3, "effective_density_of_valence_states_at_300_K_per_cm3": 4.9e+20, "valence_top_at": "zone-boundary point k = (0.5, 0, 0.5)", "distance_to_the_next_valence_band_eV": 0.0}, "structure": {"cell": {"a": 14.276, "c": 8.783}, "sites": [["Ag", "8b", 0.0001, 0.2295, 0], ["Ag", "8b", 0.0263, 0.5886, 0.1168], ["Ag", "8b", 0.054, 0.4095, 0.7849], ["Ag", "8b", 0.0595, 0.9169, 0.2253], ["Ag", "8b", 0.1449, 0.1965, 0.7666], ["Ag", "8b", 0.1492, 0.7158, 0.2464], ["Bi", "8b", 0.0986, 0.7783, 0.6299], ["Bi", "8b", 0.0994, 0.2716, 0.3777], ["O", "8b", 0.0376, 0.9075, 0.6637], ["O", "8b", 0.0354, 0.3994, 0.3377], ["O", "8b", 0.0443, 0.2822, 0.6525], ["O", "8b", 0.0429, 0.7945, 0.3617], ["O", "8b", 0.1254, 0.245, 0.1317], ["O", "8b", 0.1277, 0.7558, 0.8762]], "relaxed_in": "r²SCAN", "starting_structure": "a measured one from the Crystallography Open Database"}, "ground_state": {"method": "r²SCAN", "program": "dft", "energy_above_hull_meV_per_atom": 3, "magnetic_order": "none"}, "run_times": {"this_property": ["r²SCAN single point with band energies, 9 runs (56 atoms, 3×3×3 k-mesh): from 23 s (bands at 1 k-point) to 6.8 min (bands at 256 k-points) on 16 vCPUs (AMD EPYC), summing to 34 min.", "BoltzTraP2, band interpolation and Boltzmann transport (56 atoms, 13 bands, 370 irreducible k-points): 12 s on 4 vCPUs (AMD EPYC).", "Together these used 9.0 vCPU-hours."]}}